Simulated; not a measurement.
{"formula": "Sc6InGa2", "space_group": "Immm", "property": "electric field gradients and quadrupole couplings", "method": {"name": "r²SCAN", "program": "dft", "known_error": "In our tests on 74 crystals, 83 quadrupole couplings of various elements lay typically 10% from the measured ones, and within 25% four times in five, though small ones can be far off."}, "notes": ["The gradients are for atoms at rest. Vzz is the tensor's principal value of largest size. A coupling is the size of eQVzz/h, for the isotope's tabulated quadrupole moment Q (Stone, IAEA, INDC(NDS)-0833, 2021). A site's number counts its element's sites in the structure's order.", "Spin–orbit coupling is left out, which can move the gradients at and beside In. In our tests it moved some heavy elements' by next to nothing, and Bi's in Bi₂Se₃ by over half."], "caution": "Some of these results are doubtful; see the notes after them.", "structure": {"cell": {"a": 8.926, "b": 8.981, "c": 9.969}, "sites": [["Sc", "8l", 0, 0.2969, 0.319], ["Sc", "8m", 0.2028, 0, 0.2424], ["Sc", "8n", 0.1858, 0.2796, 0], ["In", "2a", 0, 0, 0], ["In", "2c", 0.5, 0.5, 0], ["Ga", "4e", 0.3484, 0, 0], ["Ga", "4j", 0.5, 0, 0.3764]], "relaxed_in": "r²SCAN", "starting_structure": "a calculated one from the Alexandria database"}, "values": {"sites": {"Sc1": {"Vzz_1e21_V_per_m2": -0.88, "asymmetry": 0.85, "isotope": "45Sc", "quadrupole_coupling_size_MHz": 4.69, "highest_NQR_line_MHz": 0.926}, "Sc2": {"Vzz_1e21_V_per_m2": 2.05, "asymmetry": 0.87, "isotope": "45Sc", "quadrupole_coupling_size_MHz": 10.9, "highest_NQR_line_MHz": 2.15}, "Sc3": {"Vzz_1e21_V_per_m2": -2.9, "asymmetry": 0.83, "isotope": "45Sc", "quadrupole_coupling_size_MHz": 15.4, "highest_NQR_line_MHz": 3.06}, "In1": {"Vzz_1e21_V_per_m2": -3.34, "asymmetry": 0.68, "isotope": "115In", "quadrupole_coupling_size_MHz": 62.4, "highest_NQR_line_MHz": 10.0}, "In2": {"Vzz_1e21_V_per_m2": -5.72, "asymmetry": 0.23, "isotope": "115In", "quadrupole_coupling_size_MHz": 107, "highest_NQR_line_MHz": 17.7}, "Ga1": {"Vzz_1e21_V_per_m2": 8.98, "asymmetry": 0.4, "Vzz_axis": "along a (towards a neighbouring Ga)", "isotope": "69Ga", "quadrupole_coupling_size_MHz": 37.1, "highest_NQR_line_MHz": 19.0}, "Ga2": {"Vzz_1e21_V_per_m2": -2.71, "asymmetry": 0.47, "Vzz_axis": "along b", "isotope": "69Ga", "quadrupole_coupling_size_MHz": 11.2, "highest_NQR_line_MHz": 5.8}}}, "ground_state": {"method": "r²SCAN", "program": "dft", "energy_above_hull_meV_per_atom": 24, "magnetic_order": "none"}, "notes_on_the_results": {"notes": ["By Löwdin's projections, Ga1's p orbital along the axis of Vzz holds 0.76 electrons, and the two across it 1.07 each on average; Ga2's p orbital along the axis of Vzz holds 1.07 electrons, and the two across it 0.96 each on average. These counts move charge from anions to cations, so they compare only between sites with like neighbours, and to about 0.03 electron. In our tests such counts followed large changes of a gradient, but not always those of about 10%.", "At Sc1, Sc2, Sc3, In1 and In2, a coarser mesh of k-points may change the gradient by up to a quarter, or by 0.04 × 10²¹ V/m² where it is small.", "Where the asymmetry is near 1, Vzz's sign and axis say little."]}, "run_times": {"this_property": ["r²SCAN single point with electric field gradients, 2 runs (18 atoms): 21 s (6×6×6 k-mesh) and 27 s (500 k-points) on 16 vCPUs (AMD EPYC).", "r²SCAN single point (18 atoms, 6×6×6 k-mesh): 26 s on 16 vCPUs (AMD EPYC).", "Together these used 20 vCPU-minutes."]}}